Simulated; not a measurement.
{"formula": "Ni2AuSn4", "space_group": "R-3m", "property": "Mössbauer parameters", "of": {"nucleus": "119Sn"}, "method": {"name": "r²SCAN", "program": "dft", "known_error": "In our tests its isomer shifts missed 27 measured ones by 0.12 mm/s on average, and its splittings were typically a quarter off, and too large for tin(II)."}, "notes": ["The parameters are for atoms at rest. The splitting has the sign of eQVzz, for the excited nucleus's tabulated quadrupole moment Q of −132 mb (Stone, IAEA, INDC(NDS)-0833, 2021). A site's number counts its element's sites in the structure's order.", "The isomer shift is against CaSnO₃ or SnO₂, from the density at the nucleus by a straight line that is fitted to measured shifts. How well it ranks similar crystals hasn't been tested.", "Spin–orbit coupling is left out, which can move the gradients at and beside Au and Sn. In our tests it moved some heavy elements' by next to nothing, and Bi's in Bi₂Se₃ by over half."], "values": {"sites": {"Sn1": {"isomer_shift_mm_per_s": 1.84, "quadrupole_splitting_mm_per_s": -0.26, "Vzz_1e21_V_per_m2": 3.12, "asymmetry": 0, "Vzz_axis": "along c (towards a neighbouring Ni)"}, "Sn2": {"isomer_shift_mm_per_s": 2.01, "quadrupole_splitting_mm_per_s": -0.78, "Vzz_1e21_V_per_m2": 9.45, "asymmetry": 0, "Vzz_axis": "along c"}}, "mean_isomer_shift_mm_per_s": 1.92}, "structure": {"cell": {"a": 4.236, "c": 26.614}, "sites": [["Ni", "6c", 0, 0, 0.0996], ["Au", "3a", 0, 0, 0], ["Sn", "6c", 0, 0, 0.2004], ["Sn", "6c", 0, 0, 0.3894]], "relaxed_in": "r²SCAN", "starting_structure": "a calculated one from the Materials Project"}, "ground_state": {"method": "r²SCAN", "program": "dft", "energy_above_hull_meV_per_atom": 0, "magnetic_order": "none"}, "notes_on_the_results": {"notes": ["By Löwdin's projections, Sn1's valence shell holds 1.43 s and 2.70 p electrons, of which the p orbital along the axis of Vzz holds 0.88 electrons, and the two across it 0.91 each on average; Sn2's valence shell holds 1.57 s and 2.73 p electrons, of which the p orbital along the axis of Vzz holds 0.84 electrons, and the two across it 0.95 each on average. These counts move charge from anions to cations, so they compare only between sites with like neighbours, and to about 0.03 electron. So small an imbalance says little about the gradient. In a few test crystals an s electron was worth about +3.6 mm/s of shift, and a p electron −0.4."]}, "run_times": {"this_property": ["r²SCAN single point with electric field gradients (7 atoms, 3,200 k-points): 13 s on 16 vCPUs (AMD EPYC).", "r²SCAN single point with electric field gradients (7 atoms, 1,350 k-points): 11 s on 4 vCPUs (AMD EPYC).", "r²SCAN single point (7 atoms, 722 k-points): 10 s on 4 vCPUs (AMD EPYC).", "Together these used 4.9 vCPU-minutes."]}}